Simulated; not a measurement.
{"formula": "As5Te7I", "space_group": "Cm", "property": "Seebeck coefficient against doping and temperature", "of": {"carriers": "holes"}, "method": {"name": "Boltzmann equation at a constant relaxation time, on r²SCAN's bands with spin–orbit coupling and without rVV10", "program": "The DFT code and BoltzTraP2 26.3.1", "known_error": "In our tests on 18 doped crystals with gaps under 1 eV in r²SCAN, it missed 76 measured coefficients by 24 μV/K in the median, and nine in ten by under 100. Our checks add no k-points between the lines that a note describes, so a value can occasionally be off by several times what they show, above all where many bands cross near an edge, as in a supercell."}, "notes": ["The undoped values hang on the gap, and the coefficient above all on the assumption that electrons and holes have the same relaxation time. At 300 K they hold only for a perfect crystal, since a real one's defects can outnumber so few carriers.", "Each mass is that of one parabolic band with as many holes and the same conductivity or Seebeck coefficient. Those are of the holes alone, and count the undoped crystal's own among them.", "The values without an axis are for grains of all orientations side by side. In so low a symmetry the axes are the conductivity's principal ones, which are found anew at each doping and temperature.", "While one sign of carrier conducts, the coefficient depends on how the relaxation time changes with energy, and not on its length. The second set of values has scattering in proportion to the density of states, which in doped crystals missed measurements by more, nearly always falling short, and sometimes had the wrong sign.", "The highest power factor is sought among the dopings of 10¹⁷ to 10²¹ per cm³ that give the coefficient the carriers' own sign, and leave the Fermi level within 0.5 eV of the gap.", "Doping only moves the Fermi level in the static crystal's bands, which is crude at 10²¹ per cm³. Phonon drag and polarons are left out, and whether the crystal can be so doped or so heated isn't calculated."], "caution": "Some of these results are doubtful; see the notes after them.", "values": {"net_doping_per_cm3": [1e+18, 1e+19, 1e+20, 1e+21], "seebeck_coefficient_microvolt_per_K": {"300 K": [546, 354, 175, 26], "600 K": [-150, 253, 238, 65], "900 K": [-148, -89, 210, 102]}, "seebeck_coefficient_with_scattering_by_density_of_states_microvolt_per_K": {"300 K": [430, 243, 100, 18], "600 K": [-272, 58, 183, 44], "900 K": [-204, -182, 102, 66]}, "seebeck_coefficient_by_axis_microvolt_per_K": {"best conducting": {"300 K": [539, 347, 170, 30], "600 K": [-182, 231, 236, 67], "900 K": [-169, -115, 200, 101]}, "second": {"300 K": [559, 366, 185, 26], "600 K": [-68, 306, 245, 65], "900 K": [-67, 5, 244, 106]}, "third": {"300 K": [570, 376, 186, -4], "600 K": [-49, 294, 237, 48], "900 K": [-119, -58, 210, 98]}}, "conductivity_over_relaxation_time_1e18_per_ohm_m_s": {"300 K": [0.044, 0.43, 3.7, 21], "600 K": [0.32, 0.4, 2.9, 19], "900 K": [1.7, 1.6, 2.7, 18]}, "conductivity_over_relaxation_time_by_axis_1e18_per_ohm_m_s": {"best conducting": {"300 K": [0.091, 0.89, 7.6, 41], "600 K": [0.71, 0.82, 5.8, 39], "900 K": [3.9, 3.6, 5.4, 35]}, "second": {"300 K": [0.026, 0.26, 2.3, 15], "600 K": [0.17, 0.24, 1.9, 14], "900 K": [0.84, 0.81, 1.7, 12]}, "third": {"300 K": [0.013, 0.13, 1.2, 6.1], "600 K": [0.087, 0.13, 0.97, 5.7], "900 K": [0.5, 0.48, 0.88, 5.4]}}, "undoped_seebeck_coefficient_microvolt_per_K": {"300 K": -330, "600 K": -206, "900 K": -154}, "undoped_seebeck_coefficient_with_scattering_by_density_of_states_microvolt_per_K": {"300 K": -483, "600 K": -294, "900 K": -206}, "undoped_seebeck_coefficient_by_axis_microvolt_per_K": {"best conducting": {"300 K": -344, "600 K": -235, "900 K": -174}, "second": {"300 K": -322, "600 K": -131, "900 K": -75}, "third": {"300 K": -246, "600 K": -111, "900 K": -126}}, "undoped_conductivity_over_relaxation_time_1e18_per_ohm_m_s": {"300 K": 0.0037, "600 K": 0.35, "900 K": 1.8}, "undoped_conductivity_over_relaxation_time_by_axis_1e18_per_ohm_m_s": {"best conducting": {"300 K": 0.0079, "600 K": 0.77, "900 K": 4.0}, "second": {"300 K": 0.0023, "600 K": 0.18, "900 K": 0.85}, "third": {"300 K": 0.001, "600 K": 0.091, "900 K": 0.51}}, "undoped_carriers_of_each_sign_per_cm3": {"300 K": 2.4e+16, "600 K": 2.9e+18, "900 K": 1.9e+19}, "fermi_level_below_the_valence_band_top_eV": {"300 K": [-0.09, -0.03, 0.04, 0.19], "600 K": [-0.19, -0.14, -0.01, 0.18], "900 K": [-0.21, -0.19, -0.08, 0.16]}, "conductivity_mass_in_electron_masses": {"300 K": [0.65, 0.66, 0.76, 1.4], "600 K": [0.92, 0.93, 0.98, 1.5], "900 K": [1.2, 1.2, 1.2, 1.6]}, "seebeck_mass_in_electron_masses": {"300 K": [1.5, 1.6, 1.7, 0.86], "600 K": [1.5, 1.5, 1.5, 1.1], "900 K": [1.4, 1.4, 1.4, 1.2]}, "highest_power_factor_over_relaxation_time_1e10_W_per_m_K2_s": {"300 K": 11, "600 K": 18, "900 K": 23}, "doping_at_that_power_factor_per_cm3": {"300 K": 1e+20, "600 K": 2e+20, "900 K": 4e+20}, "seebeck_coefficient_at_that_power_factor_microvolt_per_K": {"300 K": 164, "600 K": 180, "900 K": 164}, "gap_of_these_bands_eV": 0.35}, "structure": {"cell": {"a": 14.602, "b": 3.984, "c": 14.404, "beta": 109.48}, "sites": [["As", "2a", 0, 0, 0], ["As", "2a", 0.0383, 0, 0.6251], ["As", "2a", 0.302, 0, 0.7435], ["As", "2a", 0.3541, 0, 0.4149], ["As", "2a", 0.6852, 0, 0.2019], ["Te", "2a", 0.1586, 0, 0.3325], ["Te", "2a", 0.1926, 0, 0.0582], ["Te", "2a", 0.4688, 0, 0.1126], ["Te", "2a", 0.5749, 0, 0.5161], ["Te", "2a", 0.7642, 0, 0.8511], ["Te", "2a", 0.8462, 0, 0.5616], ["Te", "2a", 0.8826, 0, 0.2886], ["I", "2a", 0.4969, 0, 0.8095]], "relaxed_in": "r²SCAN+rVV10", "starting_structure": "a calculated one from the Materials Project"}, "ground_state": {"method": "r²SCAN+rVV10", "program": "dft", "energy_above_hull_meV_per_atom": 29, "magnetic_order": "none"}, "notes_on_the_results": {"notes": ["The undoped crystal's own electrons and holes change the coefficient by 10 μV/K or more up to 10¹⁹ per cm³ at 600 K and up to 10²⁰ at 900 K, and the second set's often at heavier doping and lower temperature too. Those values, of which some even have their sign reversed, hang on the gap, and on giving electrons and holes the same relaxation time. r²SCAN usually makes a gap too narrow. HSE06 gives these bands a gap of 0.57 eV.", "The bands have a gap of 0.35 eV, against a gap of 0.36 eV without spin–orbit coupling.", "The sums count the calculated bands' states within 1.2 eV of the band edges, with BoltzTraP2's limit on the Fermi function's argument (fd._FD_XMAX) set to 60. For the second set, our script finds the mean squared velocity at each energy in bins of 0.005 meV, on up to eight randomly shifted k-meshes.", "BoltzTraP2 interpolated the bands from 968 k-points that symmetry leaves distinct, and misses further points near the edges by about 2 meV. The crystal's lattice planes lie up to 13.6 Å apart, so each k-point near a band edge was put on a line of 12 across the zone, at right angles to those planes. As a check, the sums were repeated with lines of half as many, and with a Fourier series that is smoother from one line to the next, each time with other random shifts. That changes the given tables of Seebeck coefficients and conductivities by 4% or less, with a coefficient's size taken as at least 86 μV/K and at most 500.", "The remaining notes are on the crystal's structure and ground state.", "Another structure of this formula, one from the Materials Project in space group Cm too but with its atoms arranged differently, lies 16 meV per atom below the crystal.", "In r²SCAN+rVV10, a gap as narrow as this crystal's is often half the real one, or less."]}, "run_times": {"this_property": ["r²SCAN single point (13 atoms, 36 k-points): 21 s on 4 vCPUs (AMD EPYC).", "r²SCAN single point (13 atoms, 135 k-points): 22 s on 16 vCPUs (AMD EPYC).", "r²SCAN single point with band energies, 4 runs (13 atoms, 80 k-points): from 14 s (bands at 20 k-points) to 30 s (bands at 98 k-points) on 16 vCPUs (AMD EPYC), summing to 94 s.", "r²SCAN+SOC single point with band energies, 4 runs (13 atoms, 54 k-points): from 41 s (bands at 40 k-points) to 4.4 min (bands at 154 k-points) on 16 vCPUs, summing to 9.1 min.", "r²SCAN+SOC single point with band energies, 4 runs (13 atoms, 54 k-points): from 5.7 min to 6.1 min (both of those: bands at 149 k-points) on 16 vCPUs (Intel Xeon), summing to 23 min.", "BoltzTraP2, band interpolation and Boltzmann transport, 3 runs (13 atoms, 24 bands): from 82 s to 2.3 min (both of those: 968 irreducible k-points) on 4 vCPUs (AMD EPYC), summing to 5.7 min.", "Together these used 9.6 vCPU-hours."]}}